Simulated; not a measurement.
{"property": "capture of carriers at a defect's level", "host": "α-Al₂O₃", "formula": "Al2O3", "space_group": "R-3c", "defect": "Y on a site of Al next to Zr on a site of Al", "symbol": "Y_Al–Zr_Al", "level": "(-1/-2)", "method": "Every value is calculated by DFT, and not measured, in our plane-wave PAW DFT code. Each is under its method's name: the screened hybrid HSE06; DD-r²SCAN, which is r²SCAN with a share of 1/ε∞ = 0.322 of unscreened exact exchange; the middle-range hybrid HISS; or plain r²SCAN, whose gap is too narrow. The cell has 190 sites, on r²SCAN's lattice, with one mean-value k-point and smooth cutoffs centred on 510 eV (HSE06 and HISS) and 540 eV (DD-r²SCAN and r²SCAN). Each charge's start came from a search of many sites, shapes and spins in r²SCAN and HSE06, on an earlier build. HSE06 relaxed those starts. To find two states that a downhill path joins, one charge's structure is then given the other charge and relaxed. Each method relaxed both states at those spins, and followed each along the line through the minima, with closed shells kept unpolarised. Lower electronic states were searched for at both minima's structures, and not at the other points. The points take a looser SCF tolerance than the default, which moved a test's energy by under 0.2 meV. Where the carrier leaves its orbital on the defect, the difference of the two curves is extended as a straight line. Levels have Kumagai and Oba's correction (Phys. Rev. B 89, 195205), and count from that method's own band edges. The ions beyond the cell are added, as a second vibration that a point charge displaces, to the relaxation energies, Huang–Rhys factors, light, barriers and cross-sections. Cross-sections follow Alkauskas, Yan and Van de Walle (Phys. Rev. B 90, 075202), on each method's anharmonic curves. All take HSE06's electron–phonon coupling with the bands within 26 meV of the edge, uncorrected for the cell's charge, and a point charge's Sommerfeld factor at HSE06's harmonic mean mass. That analysis is by our own code. There is no spin–orbit coupling, dispersion term, vibrational entropy or narrowing of the gap by vibrations.", "lab_check": {"result": "This kind missed most of the marks that were set before it was compared with measurements. Only its levels passed. The figures are HSE06's, mostly for Si, Ge and GaN, and no gate oxide or silicon nitride was checked.", "levels": "Passed in HSE06 and DD-r²SCAN, and missed in the other two. 55 of 57 were found, and missed by 0.13 eV on average (10% of the gap), and by up to 0.67. DD-r²SCAN's missed by 0.13, HISS's by 0.18 and r²SCAN's by 0.28. Differences within a host missed by 0.14 eV, which is 90% of their mean size, though those over 0.2 eV had the right sign in 93% of pairs. The only three in oxides (Ga₂O₃ and ZnO) were all about 0.4 eV too shallow (34 to 71% of their depth). HSE06's gaps of GaN and AlN are 8% too narrow, and the other hybrids' 5 to 16% too wide. Oxides' gaps may be further off.", "relaxation_energies": "Missed. 20 were too large by 0.17 eV on average (53% of the measured mean), as an offset and not a factor, and the other hybrids' were larger still. In GaN about 0.07 eV of that comes from how the measured ones are defined. Changes within a host were good to 28%, and those over 0.1 eV had the right sign in 96% of pairs. Ten phonon energies were 37% too low, largely as they leave out the ions beyond the cell.", "light": "Missed. All 16 energies were too low, by 0.45 eV on average (17%; DD-r²SCAN's missed by 12% and HISS's by 11%) and by up to 1.3 in ZnO, though changes over 0.2 eV within a host all had the right sign. Ten widths in GaN were within 11% on average, but their order was unreliable.", "cross_sections": "Missed badly. 30 of 44 got a value. The 16 that release under three times their relaxation energy were off by a median factor of 10, and by up to 10⁵. The other 14 were off by a median factor of about 6,000, and by up to 10¹⁰ or more, nearly all too low, as were all 7 at attractive centres.", "barriers": "Missed. The cross-sections' own had a value for only 11, which missed by 0.02 eV on average, or as much as their size. Of the 16 classical barriers on the curves, 8 were under 0.1 eV, and the rest were 0.12 to 2.3 eV. So a high barrier or a small cross-section here doesn't show that the real capture is slow."}, "known_error": "A random sample, of 69 levels of 25 defects, was repeated in HSE06 in a cell about twice as large, at one k-point. In gaps over 2 eV the levels moved by 0.3% of the gap on average, the relaxation energies by 1.5% of their mean and the barriers by 5% of theirs. In narrower gaps those were 1.3%, 7% and 27%, the last mostly in a few cases. Cross-sections typically moved under twofold, but at worst by over 10⁵ (in Ge). By the later, fuller set of those repeats, about one in nine distances between the minima, and one in seven Huang–Rhys factors, moved by 10% or more. Searching 26 crossings in all coordinates changed their barriers by about 20% of their mean, and lowered 5 by over 0.1 eV. In a small cell, VASP's HSE06 repeated 172 sums of the two relaxation energies to 0.3% of their mean in the wider gaps, and to 0.5% in the narrower. In one more it ended in another electronic state, and was 55% higher. A barrier that rests on an extended curve is rough. Searching 61 defects again, with three times the random moves, found a lower state at 7 of their 183 stable charges (4%).", "definitions": "Q is the mass-weighted distance along the straight line from the higher charge's minimum (x = 0) to the lower's (x = 1). A charge's relaxation energy is its energy at the other's structure above its own minimum. Its phonon energy is from the cell's curvature along Q about that minimum, and its Huang–Rhys factor counts the phonons in its relaxation. A barrier on the curves is the least classical energy at which the two states meet, with the carrier at its band's edge. Tunnelling or a crossing off the line can make a real activation energy far lower, and a repulsive centre's field adds to it. Marcus's is (released − λ)²/4λ, for the mean relaxation energy λ, where the two are within twofold. A capture is inverted if it releases more than the final charge's relaxation energy. Light's energies are vertical ones, between the level and that band's edge. They're given where they lie in the gap and both charges keep the carrier on the defect, and don't show that it glows. A width is at half height, for a Gaussian. It takes one vibration along the line for all those in the cell, and so is narrower than they would give wherever soft and stiff ones both take part. A cross-section is for direct capture by many phonons alone, into one final structure, and is the coefficient over √(3kT/m), with the density-of-states mass. It leaves out capture through excited or hydrogen-like states, other vibrations, Auger capture and light, so a real one can be far larger. The carrier is taken to be in its band, though many oxides trap holes by themselves. A host's atom between the sites, with an empty site beside it, has sometimes just swung aside by about 1 Å, with its bonds whole. A small v is a vacancy.", "notes_with_values_in_HSE06_unless_they_name_another_method": ["Some of these results are doubtful; see the notes after them."], "band_gap_eV": {"HSE06": 8.11, "DD-r²SCAN": 10.15, "HISS": 9.45, "r²SCAN": 7.15}, "level_above_valence_band_eV": {"HSE06": 8.12, "DD-r²SCAN": 9.41, "HISS": 8.99, "r²SCAN": 7.31}, "distance_between_the_minima_u½Å": {"HSE06": 3.99, "DD-r²SCAN": 3.96, "HISS": 4.1, "r²SCAN": 3.81}, "longest_move_of_an_atom_Å": {"HSE06": 0.43, "DD-r²SCAN": 0.43, "HISS": 0.45, "r²SCAN": 0.4}, "part_of_each_relaxation_energy_from_ions_beyond_the_cell_eV": 0.39, "states": [{"charge": -1, "net_spin_μB": 2, "structure_in_HSE06": "One Zr lies on a 6-fold site of Al, with 6 O at 2.09 to 2.22 Å and 1 Y at 2.70 Å. One Y lies on a 6-fold site of Al, with 6 O at 2.10 to 2.30 Å and 1 Zr at 2.70 Å. Those two atoms are 2.70 Å apart.", "relaxation_energy_eV": {"HSE06": 2.1, "DD-r²SCAN": 2.18, "HISS": 2.26, "r²SCAN": 1.95}, "phonon_energy_meV": {"HSE06": 37, "DD-r²SCAN": 38, "HISS": 38, "r²SCAN": 37}, "Huang_Rhys_factor": {"HSE06": 50.0, "DD-r²SCAN": 50.0, "HISS": 52.0, "r²SCAN": 46.0}}, {"charge": -2, "net_spin_μB": 1, "structure_in_HSE06": "One Zr lies on a 6-fold site of Al, with 6 O at 2.11 to 2.24 Å, 1 Y at 2.63 Å and 1 Al at 2.71 Å. One Y lies on a 6-fold site of Al, with 6 O at 2.12 to 2.30 Å and 1 Zr at 2.63 Å. Those two atoms are 2.63 Å apart.", "relaxation_is_a_rough_one_from_an_extended_curve_in": "r²SCAN", "relaxation_energy_eV": {"HSE06": 1.02, "DD-r²SCAN": 1.03, "HISS": 1.03, "r²SCAN": 1.1}, "phonon_energy_meV": {"HSE06": 31, "DD-r²SCAN": 31, "HISS": 32, "r²SCAN": 30}, "Huang_Rhys_factor": {"HSE06": 24.0, "DD-r²SCAN": 24.0, "HISS": 24.0, "r²SCAN": 27.0}}], "electron_capture": {"reaction": "Y_Al–Zr_Al(-1) + e⁻ → Y_Al–Zr_Al(-2)", "centre": "repulsive", "energy_released_eV": {"HSE06": 0.0, "DD-r²SCAN": 0.74, "HISS": 0.46, "r²SCAN": -0.16}, "barrier_rests_on_an_extended_curve_in": "DD-r²SCAN and HISS", "barrier_on_the_curves_eV": {"DD-r²SCAN": 0.06, "HISS": "0.2 to 0.3, by where the extension begins"}, "Marcus's_barrier_eV": {"r²SCAN": 0.47}, "absorbed_light_that_frees_the_carrier_eV": {"HSE06": 2.09, "DD-r²SCAN": 2.92, "HISS": 2.72, "r²SCAN": 1.79}, "direct_multiphonon_cross_section_at_300_K_cm²": {"HSE06": 1.3e-24, "DD-r²SCAN": 3.9e-18, "r²SCAN": "under 1e-24"}, "its_range_among_the_hybrids_in_decades": 6.5, "in_HSE06": {"coupling_eV_per_u½Å": 0.0096, "coupling_taken_at": "Y_Al–Zr_Al(-2)", "Sommerfeld_factor_at_300_K": 0.011, "coefficient_at_300_K_cm³_per_s": 2.5e-17, "cross_section_cm²": {"150 K": "under 1e-24", "450 K": 3.1e-22}}}, "hole_capture": {"reaction": "Y_Al–Zr_Al(-2) + h⁺ → Y_Al–Zr_Al(-1)", "centre": "attractive", "energy_released_eV": {"HSE06": 8.12, "DD-r²SCAN": 9.41, "HISS": 8.99, "r²SCAN": 7.31}, "barrier_on_the_curves_eV": {"HSE06": "over 2.5", "DD-r²SCAN": "over 2.5", "HISS": "over 2.5", "r²SCAN": "over 2.5"}, "Marcus's_barrier_eV": {"r²SCAN": "over 2.5"}, "emitted_light_eV": {"HSE06": 6.02, "DD-r²SCAN": 7.23, "HISS": 6.72, "r²SCAN": 5.36}, "its_width_at_0_K_eV": {"HSE06": 0.69, "DD-r²SCAN": 0.7, "HISS": 0.7, "r²SCAN": 0.68}, "doubts_on_the_cross_section": "In HSE06 the capture releases over three times its relaxation energy, where one vibration gives far too little, and other routes usually take over. An attractive centre often captures much faster through its hydrogen-like states.", "direct_multiphonon_cross_section_at_300_K_cm²": {"HSE06": "under 1e-24", "DD-r²SCAN": "under 1e-24", "HISS": "under 1e-24", "r²SCAN": "under 1e-24"}, "in_HSE06": {"coupling_eV_per_u½Å": 0.0046, "coupling_taken_at": "Y_Al–Zr_Al(-2)", "Sommerfeld_factor_at_300_K": 31.0}}, "agreement_between_methods": {"the_level_lies": {"outside the gap": "HSE06 and r²SCAN", "in the gap's upper half": "DD-r²SCAN and HISS"}, "the_lower_barrier_on_the_curves_is": {"the electron's": "HSE06, DD-r²SCAN and r²SCAN"}, "the_electron's_capture_is": {"not inverted": "HSE06, DD-r²SCAN, HISS and r²SCAN"}, "the_hole's_capture_is": {"inverted": "HSE06, DD-r²SCAN, HISS and r²SCAN"}, "range_of_λ_among_the_hybrids_as_percent_of_its_mean": 5}, "atoms_in_HSE06": {"orbital_that_takes_the_carrier": "By Löwdin's projections at x = 0.5 and one k-point, which can make like atoms differ, it has 47% on Zr1 (mostly d), 28% on Y1 (mostly d) and 6% on Al3 (mostly p), and 1% on the half of the atoms that is furthest from the defect.", "bonds_and_near_distances_that_change_most_Å_from_-1_to_-2": ["O11–Al3 1.980 → 2.415", "O12–Al3 1.924 → 2.231", "O1–Zr1 2.085 → 2.182", "Al2–O4 1.962 → 1.873", "Al1–O7 1.856 → 1.774", "O12–Al4 1.967 → 1.890"], "columns": "atom | place at x = 0, in Å from the defect's middle | move to x = 1, in Å | moments at x = 0 and 1, in μB | Bader charges likewise", "nearest_atoms": ["Zr1 | 0.01 1.31 -0.33 | -0.17 -0.02 0.13 | 1.09 0.59 | 1.81 1.39", "Y1 | -0.01 -1.31 0.33 | -0.04 0.03 -0.02 | 0.34 0.20 | 1.97 1.80", "O1 | 1.92 1.48 -1.15 | -0.11 -0.03 0.03 | 0.05 0.01 | -1.67 -1.68", "O2 | -0.91 -0.26 -1.39 | 0.07 0.03 -0.10 | 0.07 0.03 | -1.63 -1.64", "O3 | 0.92 0.30 1.33 | 0.04 0.01 0.01 | 0.05 0.03 | -1.62 -1.63", "O4 | -1.96 -1.50 1.08 | -0.02 -0.16 0.02 | 0.01 -0.01 | -1.67 -1.71", "O5 | -1.09 2.90 -1.21 | -0.01 0.02 0.00 | 0.05 0.03 | -1.68 -1.68", "O6 | 1.07 -2.98 1.10 | -0.01 0.01 0.02 | 0.01 0.01 | -1.67 -1.69", "O7 | -1.57 1.43 1.17 | -0.05 0.36 0.14 | 0.04 0.00 | -1.67 -1.69", "O8 | 0.81 2.75 1.16 | 0.00 0.01 0.03 | 0.02 0.02 | -1.68 -1.68", "O9 | 1.55 -1.50 -1.26 | 0.00 0.02 0.00 | 0.03 0.01 | -1.68 -1.68", "O10 | -0.84 -2.77 -1.24 | -0.01 -0.01 -0.01 | 0.01 0.01 | -1.68 -1.69", "Al1 | -2.42 2.77 0.20 | -0.04 0.13 0.00 | 0.02 0.01 | 2.59 2.58", "Al2 | -2.44 -2.79 -0.32 | 0.01 -0.05 0.03 | 0.00 0.00 | 2.58 2.58", "Al3 | -2.46 0.03 1.93 | 0.26 0.07 -0.34 | 0.01 -0.02 | 2.59 2.46", "O11 | -3.15 -1.27 3.25 | -0.01 -0.06 0.04 | 0.00 0.00 | -1.73 -1.71", "O12 | -3.16 1.25 3.25 | 0.01 0.01 0.01 | 0.00 0.00 | -1.73 -1.72", "Al4 | -2.40 -0.02 4.55 | -0.01 -0.01 -0.11 | 0.00 0.00 | 2.59 2.59"]}, "curves_in_HSE06": {"columns": "x | Q in u½Å | the cell's energy in eV above its own minimum, of Y_Al–Zr_Al(-1) | of Y_Al–Zr_Al(-2). Brackets mark a point that the curve leaves out, as one charge's electrons are changing their state there or before it, and a dash one that wasn't obtained.", "points": ["-0.85 | -3.41 | 2.630 | –", "-0.65 | -2.60 | 1.425 | –", "-0.45 | -1.78 | 0.624 | –", "-0.25 | -1.01 | 0.187 | (0.957)", "0.00 | 0.00 | 0.000 | (0.626)", "0.25 | 1.00 | 0.146 | 0.463", "0.50 | 2.00 | 0.511 | 0.276", "0.75 | 2.99 | 1.022 | 0.090", "1.00 | 3.99 | 1.704 | 0.000", "1.33 | 5.32 | 3.053 | 0.260", "1.49 | 5.95 | 3.941 | 0.625", "1.70 | 6.78 | 5.413 | 1.428", "1.90 | 7.60 | 7.204 | 2.627"]}, "host_crystal": {"primitive_cell_Å": ["-4.7596 0.0000 0.0000", "2.3798 -4.1219 0.0000", "-2.3798 1.3740 4.3321"], "supercell_matrix": [[-2, -3, -1], [0, 2, -1], [3, 0, -1]], "nearest_image_Å": 12.7, "means_over_directions_in_r²SCAN": {"optical_permittivity": 3.1, "static_permittivity": 10.1, "mean_longitudinal_optical_phonon_meV": 108}, "masses_of_one_band_and_valley_in_HSE06": {"electron": {"density_of_states": 0.38, "harmonic_mean": 0.38}, "hole": {"density_of_states": 2.1, "harmonic_mean": 0.9}}}, "notes_on_the_results": {"notes_with_values_in_HSE06_unless_they_name_another_method": ["This Y_Al–Zr_Al(-2) lies 0.17 eV above the lowest that was found at that charge, and so is metastable. The level between the two charges' lowest states is at 7.95 eV from the valence band's edge.", "At the other charge's structure Y_Al–Zr_Al(-2) has a lower electronic state than the one whose values are given: by 0.06 eV in HSE06 (net spin 3 μB), 0.18 eV in DD-r²SCAN (net spin 3 μB) and 0.11 eV in HISS (net spin 3 μB).", "In HSE06 and r²SCAN the level lies outside the gap, so one of the two charges would give up its carrier to a band.", "In HSE06, DD-r²SCAN and HISS the carrier changes its orbital on the defect between the minima. The curves keep to one orbital, so barriers beyond that change are less sure."]}, "run_times": ["HSE06 relaxation and search for lower electronic states in our DFT code, 4 runs (190 atoms): 28 to 49 s each on one H100.", "HSE06 in our DFT code: both charges' relaxations, the points of both curves, and the searches for lower electronic states (190 atoms): 300 s on one H100.", "HSE06 relaxation of the perfect supercell, and band edges in the primitive cell, in our DFT code (190 atoms): 22 s on one H200.", "HSE06 electron–phonon couplings with the band edges in our DFT code (190 atoms): 146 s on one H100.", "DD-r²SCAN in our DFT code: both charges' relaxations, the points of both curves, and the searches for lower electronic states (190 atoms): 360 s on one H100.", "DD-r²SCAN relaxation of the perfect supercell, and band edges in the primitive cell, in our DFT code (190 atoms): 14 s on one H200.", "HISS in our DFT code: both charges' relaxations, the points of both curves, and the searches for lower electronic states (190 atoms): 386 s on one H100.", "HISS relaxation of the perfect supercell, and band edges in the primitive cell, in our DFT code (190 atoms): 28 s on one H200.", "r²SCAN in our DFT code: both charges' relaxations, the points of both curves, and the searches for lower electronic states (190 atoms): 1,338 s on 32 vCPUs (AMD EPYC 9755).", "r²SCAN relaxation of the perfect supercell, and band edges in the primitive cell, in our DFT code (190 atoms): 12 s on 32 vCPUs (AMD EPYC)."]}